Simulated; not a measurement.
{"formula": "Li7PtO6", "space_group": "R3", "property": "magnetic ground state among collinear orders", "method": {"name": "r²SCAN", "program": "dft", "known_error": "On oxides and halides that come out as metals without a U in our tests, it told rightly whether a magnet has a net moment or is an antiferromagnet in 25 of 44, and gave moments to 32 of 38 that have no magnetic order. Its competing phases and elements may have used any of our builds. Put on one zero, their energies agreed within 0.13 meV per atom in nine of ten, but about one magnetic run in fifty ended in another state."}, "notes": ["The moments are spins alone, and a site's is that within a sphere whose radius is about 0.4 of its atom's shortest bond.", "A label such as O1 counts that element's sites, in the structure's order.", "The values with spin–orbit coupling rest on a further run, with no atom moved and the spins started along c. All the others leave it out.", "Without a U, r²SCAN can turn an insulating oxide or halide with moments into a metal.", "The magnetic orders were compared without spin–orbit coupling, which is strong on Pt, and can change which is lowest.", "r²SCAN can give a metal moments that are too large, or that the real one lacks, and can choose the wrong order."], "caution": "Some of these results are doubtful; see the notes after them.", "values": {"magnetic_order": "ferromagnetic", "kind_of_order_is_decided_in_this_method": true, "net_moment_μB_per_formula_unit": 1.0, "magnetisation_T": 0.093, "site_moments_μB": {"Pt": 0.31, "O1": 0.09, "O2": 0.09}, "spin_polarisation_at_fermi_level_percent": -97, "whole_band_gap_of_the_insulating_spin_eV": 2.98, "with_spin_orbit": {"sizes_of_spin_moments_μB": {"Pt": 0.15}, "net_spin_moment_μB_per_formula_unit": 0.47}, "without_it_on_the_same_k_points": {"sizes_of_spin_moments_μB": {"Pt": 0.31}, "net_spin_moment_μB_per_formula_unit": 1.0}, "list_of_orders": [{"order": "parallel spins", "energy_meV_per_magnetic_atom": 0}, {"order": "spins opposed in 1/3 of the Pt–Pt pairs at 5.53 Å and 1/6 at 5.70 Å", "energy_meV_per_magnetic_atom": 10.0}, {"order": "spins opposed in 2/3 of the Pt–Pt pairs at 5.53 Å and 1/3 at 5.70 Å", "energy_meV_per_magnetic_atom": 21}, {"order": "spins opposed in none of the Pt–Pt pairs at 5.53 Å and all at 5.70 Å", "energy_meV_per_magnetic_atom": 23}]}, "structure": {"cell": {"a": 5.532, "c": 14.153}, "sites": [["Li", "3a", 0, 0, 0], ["Li", "9b", 0.0102, 0.2838, 0.5689], ["Li", "9b", 0.0112, 0.6246, 0.4556], ["Pt", "3a", 0, 0, 0.3456], ["O", "9b", 0.0442, 0.3721, 0.0946], ["O", "9b", 0.0504, 0.7008, 0.9311]], "relaxed_in": "r²SCAN", "starting_structure": "a calculated one from the Open Quantum Materials Database"}, "ground_state": {"method": "r²SCAN", "program": "dft", "energy_above_hull_meV_per_atom": 29}, "notes_on_the_results": {"notes": ["By their coarse meshes of k-points, the list's energies can be several meV off.", "The polarisation is averaged over about 0.1 eV, and is negative since it favours the minority spin.", "This is the lowest state found from eight collinear starts. The list's distances and energies, per Pt, are from rougher runs with fewer k-points, on the structure relaxed from parallel spins. With the two compared states relaxed and with the full k-points, the best other state of short period (spins opposed in 2/3 of the pairs at 5.53 Å and 1/3 at 5.70 Å) lies 19.7 meV per Pt higher. An order that turns over less often, as with two layers up and two down, or unevenly, as with one spin in four, lies closer to parallel spins, at +9.3 meV per Pt with the full k-points, but isn't counted as the best other state. The list leaves out further states, from +29 up.", "The Pt ions lie on a symmetry axis and, by a rough count from the net moment, may have their d level partly filled. Uniform strains that split it led to no clearly lower state, but no run started from a Jahn–Teller distortion that alternates from ion to ion. So r²SCAN could have missed a gap that needs such a distortion, or an order of the orbitals or charges.", "The ground state's Fermi level lies about 0.3 eV below a gap of about 2.5 eV, with 1 hole between them for every 14 atoms. It is a half-metal, with its gap in the majority spin.", "Spin–orbit coupling takes the ground state's density of states at the Fermi level from 0.34 to 0.47 per eV per atom."]}}